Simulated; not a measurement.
{"formula": "YbIn2O(BO3)2", "space_group": "C2", "property": "magnetic ground state among collinear orders", "method": {"name": "r²SCAN", "program": "dft", "known_error": "On compounds of Ce, Yb and the actinides in our tests, it told rightly whether a magnet has a net moment or is an antiferromagnet in 29 of 41, and gave moments to 30 of 43 that have no magnetic order. Its competing phases and elements may have used any of our builds. Put on one zero, their energies agreed within 0.13 meV per atom in nine of ten, but about one magnetic run in fifty ended in another state."}, "notes": ["The moments are spins alone, and a site's is that within a sphere whose radius is about 0.4 of its atom's shortest bond.", "The values with spin–orbit coupling rest on a further run, with no atom moved and the spins started along c. All the others leave it out.", "r²SCAN binds trivalent Yb too weakly, by about 0.6 eV for each Yb atom beyond its usual error, and divalent YbCl₂ by 0.4, in our tests against measurement. It also puts Yb's filled 4f levels too high, which narrows the gap of a compound of divalent Yb or closes it.", "r²SCAN can give a metal moments that are too large, or that the real one lacks, and can choose the wrong order."], "caution": "Some of these results are doubtful; see the notes after them.", "structure": {"cell": {"a": 8.394, "b": 4.93, "c": 9.333, "beta": 115.41}, "sites": [["Yb", "2a", 0, 0, 0], ["In", "4c", 0.0137, 0.4729, 0.6981], ["B", "4c", 0.2238, 0.9874, 0.8218], ["O", "2b", 0, 0.3025, 0.5], ["O", "4c", 0.0657, 0.862, 0.7921], ["O", "4c", 0.14, 0.3431, 0.1848], ["O", "4c", 0.2394, 0.2562, 0.8667]], "relaxed_in": "r²SCAN", "starting_structure": "a calculated one from the Alexandria database"}, "values": {"magnetic_order": "ferromagnetic", "kind_of_order_is_decided_in_this_method": false, "net_moment_μB_per_formula_unit": 0.41, "magnetisation_T": 0.028, "site_moments_μB": {"Yb": 0.42}, "spin_polarisation_at_fermi_level_percent": -86, "with_spin_orbit": {"sizes_of_spin_moments_μB": {"Yb": 0.29}, "net_spin_moment_μB_per_formula_unit": 0.28}, "without_it_on_the_same_k_points": {"sizes_of_spin_moments_μB": {"Yb": 0.41}, "net_spin_moment_μB_per_formula_unit": 0.39}, "list_of_orders_from_another_structure_or_filling": [{"order": "parallel spins", "energy_meV_per_magnetic_atom": 0}, {"order": "spins opposed in half of the Yb–Yb pairs at 4.87 Å and half at 8.78 Å", "energy_meV_per_magnetic_atom": 0.0}, {"order": "spins opposed in none of the Yb–Yb pairs at 4.87 Å and all at 8.78 Å", "energy_meV_per_magnetic_atom": 0.1}, {"order": "spins opposed in all of the Yb–Yb pairs at 4.87 Å and all at 8.78 Å", "energy_meV_per_magnetic_atom": 0.3}]}, "ground_state": {"method": "r²SCAN", "program": "dft", "energy_above_hull_meV_per_atom": 190}, "notes_on_the_results": {"notes": ["By their coarse meshes of k-points, the list's energies can be several meV off.", "The runs in the list of orders had another structure, spin state or filling of the orbitals than the ground state, so their energies don't measure the coupling of its spins.", "The polarisation is averaged over about 0.1 eV, and is negative since it favours the minority spin.", "The crystal's relaxation moved far from the starting structure.", "The crystal's relaxation began in space group R32 with 12 atoms in the primitive cell, and didn't keep that symmetry.", "The magnetic order is undecided, since the lowest states are too close to rank with confidence. One of them has opposed spins and no net moment, and the values are for another.", "This is the lowest state found from 12 collinear starts. The list's distances and energies, per Yb, are from rougher runs with fewer k-points, on one structure close to the final one. With the two compared states relaxed and with the full k-points, the best other state lies 0.1 meV per Yb higher. The list leaves out further states, from +0.3 up.", "The starting structure's symmetry leaves electrons in a partly filled degenerate level, so strains that split it were tried too, and led to this state.", "Parallel spins gain 134 meV per Yb on leaving the crystal's symmetry, under which the electrons share a degenerate level's orbitals equally. That comes from filling some of those orbitals rather than others, together with the distortion, and mostly from the filling if the atoms hardly move.", "Spin–orbit coupling, which the search of orders leaves out, splits an f shell's levels by itself, so the real crystal may gain nothing by distorting.", "With an open 4f shell on Yb, the crystal may really have a gap: in our tests r²SCAN left none in NaYbS₂, to which HSE06 gave 2.2 eV."]}}